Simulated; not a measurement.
{"subject": "Segregation of C as an interstitial to the coincidence interface of Si-terminated CoSi2(111) with Ta-terminated WC-type TaN(0001)", "series": ["Guests as interstitials at the coincidence interface of Si-terminated CoSi2(111) with Ta-terminated WC-type TaN(0001), in which the guest changes", "C as an interstitial at the interfaces of CoSi2 (fluorite), in which the other material or the faces that meet changes"], "method": "Plane-wave PAW r²SCAN, at a cutoff of 510 eV, with no spin–orbit coupling, zero-point energy or entropy. The periodic cell has 189 sites and one guest for every 0.86 nm² of the interface, 9.9 Å from its images. Its size is fixed, and its second interface, whose atoms are held, is 15.5 Å away across the CoSi2. The learned potential PET-MAD proposed forms at the interface from 66 starts. r²SCAN relaxed 6 of those forms, mostly the likeliest to be lowest. The perfect crystal, in a cell of 96 sites, was searched likewise. The potential also started the guest on the host's sites, with that atom pushed into a hole or onto the face, and in further holes. Forms that DFT found lower from those are included. Throughout, the perfect crystal included, the guest is an added atom. It may prefer another sort of site, which isn't compared here. A guest beside a vacancy wasn't tried, and a large one may lie lower there. Nor was it tried on the sites of the TaN or inside that, where it may lie lower. Relaxations ran to 0.015 eV/Å, looser than the program's default, on 4 k-points with a Gaussian smearing of 0.25 eV. Each energy is a single point on 24 k-points, at a smearing of 0.15 eV, with a search for lower electronic states, extrapolated to no smearing. In those the program solves a few k-points and interpolates to the rest, which isn't its default, and the search's trials take a coarser mesh. The other cells' meshes are about as dense. The other methods are such single points on r²SCAN's lowest structures, scaled to their own volume of CoSi2: PBEsol (480 eV, lengths × 0.9993) and RPBE (480 eV, lengths × 1.0144). Neighbours are an element's atoms up to 1.25 times as far as its nearest. A segregation energy is a form's energy less that of the guest's lowest form in the perfect crystal, so a negative one means that the interface binds it. Whether the guest would dissolve or precipitate isn't tested.", "known_errors": "In our tests on 6 cases at interfaces, twice the area moved the lowest segregation energy by 0.04 eV on average (8% of the mean size, and at most 0.11 eV), and the change in the work of separation by 0.07 eV on average (8% of the mean size, and at most 0.18 eV). Harder searches on other potentials found a form over 0.05 eV lower, in the bulk or at the interface, in none of 20 random cases, and on the faces in 4 of 20. None of those tests had a compound wire or SiO2. An added guest in a conducting compound has many forms. ", "lab_check": "Too few measurements could be compared to pass or fail our segregation energies at interfaces. Against the only one, a loosely measured enthalpy at Al's interface with Al₂O₃, r²SCAN bound the guest too weakly, by 57% of the measured size.", "clean_interface": {"method": "r²SCAN", "surface_cells_of_wire_and_partner": [7, 12], "angle_between_their_shortest_lattice_vectors_deg": 10.9, "wire_strain_percent": 0, "partner_principal_strains_percent": [-2.2, -2.2], "wire_thickness_A": 15.5, "partner_thickness_A": 11.0, "wire_atoms_in_a_full_layer": 21, "wire_atoms_added_at_the_interface": 0, "wires_outer_layers": [{"atoms": 21, "spacing_from_the_partners_first_layer_A": 2.78}], "pairs_across_the_interface": {"Co-N": {"shortest_A": 3.96}, "Co-Ta": {"shortest_A": 2.75, "within_3.55_A": {"pairs_per_nm2": 21.0, "mean_A": 3.06}}, "Si-N": {"shortest_A": 3.57}, "Si-Ta": {"shortest_A": 2.42, "within_3.37_A": {"pairs_per_nm2": 25.7, "mean_A": 2.79}}}, "a_layer_of_the_wire": "It has 3 planes, over which its values are means. The outermost plane is 2.15 Å from the partner's first layer.", "work_of_separation_J_m2": 3.88, "work_of_parting_one_layer_within_the_wire_J_m2": 2.96, "found_by": "learned potentials' searches over translations and the number of the wire's formula units, with the lowest forms relaxed in r²SCAN. The orientation and termination were chosen, and the interface was kept sharp."}, "in_the_perfect_crystal": [{"form": "on a site of Co, whose atom it has pushed into a hole", "r²SCAN": {"site_without_the_guest": {"neighbours": "8 Si at a mean 2.30 Å", "Voronoi_volume_A3": 10.6}, "guest_to_the_pushed_atom_A": 4.67, "guest_to_neighbours_A": {"Si": [2.11, 2.12, 2.13, 2.13, 2.23, 2.56, 2.57, 2.62]}, "guest_Voronoi_volume_A3": 10.4, "largest_move_of_the_host_but_for_the_pushed_atom_A": 0.26, "guest_Bader_charge_e": -2.26}}, {"form": "interstitial", "r²SCAN": {"nearest_site_of_the_clean_cell_A": 1.33, "guest_to_neighbours_A": {"Si": [1.74, 1.74], "Co": [1.81, 1.82]}, "guest_Voronoi_volume_A3": 10.2, "largest_move_of_the_host_A": 0.41, "guest_Bader_charge_e": -2.05, "above_the_lowest_eV": 0.9}}], "at_the_interface": [{"form": "interstitial, on the plane", "such_places_per_nm2": 1.17, "r²SCAN": {"nearest_site_of_the_clean_cell_A": 1.43, "guest_to_neighbours_A": {"Co": [1.84], "Si": [1.84], "Ta": [2.0, 2.05, 2.5]}, "guest_Voronoi_volume_A3": 10.5, "largest_move_of_the_host_A": 0.46, "guest_Bader_charge_e": -1.98, "segregation_energy_eV": -1.8}}, {"form": "interstitial, on the plane", "such_places_per_nm2": 1.17, "r²SCAN": {"nearest_site_of_the_clean_cell_A": 1.49, "guest_to_neighbours_A": {"Co": [1.81], "Si": [1.85], "Ta": [1.99, 2.08, 2.45]}, "guest_Voronoi_volume_A3": 10.4, "largest_move_of_the_host_A": 0.35, "guest_Bader_charge_e": -1.97, "segregation_energy_eV": -1.8}}, {"form": "interstitial, 0.1 Å from the plane", "such_places_per_nm2": 1.17, "r²SCAN": {"nearest_site_of_the_clean_cell_A": 1.45, "guest_to_neighbours_A": {"Co": [1.84], "Si": [1.85], "Ta": [2.0, 2.06]}, "guest_Voronoi_volume_A3": 10.5, "largest_move_of_the_host_A": 0.41, "guest_Bader_charge_e": -1.95, "segregation_energy_eV": -1.79}}, {"form": "interstitial, 0.1 Å from the plane", "such_places_per_nm2": 1.17, "r²SCAN": {"nearest_site_of_the_clean_cell_A": 1.74, "guest_to_neighbours_A": {"Si": [1.84], "Co": [1.95], "Ta": [2.06, 2.06, 2.23]}, "guest_Voronoi_volume_A3": 10.0, "largest_move_of_the_host_A": 0.32, "guest_Bader_charge_e": -1.93, "segregation_energy_eV": -1.71}}, {"form": "interstitial, 0.4 Å from the plane", "such_places_per_nm2": 1.17, "r²SCAN": {"nearest_site_of_the_clean_cell_A": 1.83, "guest_to_neighbours_A": {"Si": [1.91, 2.17], "Co": [2.01, 2.08], "Ta": [2.14, 2.35, 2.39]}, "guest_Voronoi_volume_A3": 9.3, "largest_move_of_the_host_A": 0.38, "guest_Bader_charge_e": -1.9, "segregation_energy_eV": -1.44}}], "lowest_form": {"segregation_energy_eV": {"r²SCAN": -1.8, "PBEsol": -1.59, "RPBE": -1.81}, "agreement": "The methods agree on the sign. In r²SCAN, PBEsol and RPBE the interface binds the guest. They span 0.22 eV, or 12% of the largest."}, "cohesion": {"method": "The cell is parted between its two materials by 13 Å of vacuum, with a dipole correction, and relaxed. The change in the work of separation is the guest's energy on the faces less that in its lowest form at the interface (Rice and Wang's measure), so a positive one strengthens it and a negative one embrittles it. This is ideal brittle parting, with no plasticity, and it matters only as far as the guest gathers there. r²SCAN relaxed 9 of the potential's forms on the faces. The two materials stay joined at the cell's second interface.", "lab_check": "This sort missed its lab check, of the sign of a guest's effect on adhesion. With the guest in the lowest form that counted on either face, r²SCAN (in some cases r²SCAN+rVV10) had the right sign in 12 of 13 cases where it lowers a measured adhesion, and in 6 of 11 where it raises one (3 of 11 before we found values on oxides' faces unsound, and stopped counting them). With the guest kept on the wire's face those were 9 of 13 and 9 of 11. Most of the measurements are loose, and a bare face can be far more reactive than a real one.", "with_the_guest_on_the_face_of_the_wire": {"form": "added, 0.3 Å beyond the outermost plane of the face of CoSi2, near a site of Co, whose atom it has pushed out", "r²SCAN": {"site_without_the_guest": {"neighbours": "7 Si at a mean 2.29 Å"}, "guest_to_the_pushed_atom_A": 3.37, "guest_off_that_site_A": 0.96, "guest_to_neighbours_A": {"Si": [1.89, 1.9, 1.93]}, "largest_move_of_the_host_but_for_the_pushed_atom_A": 0.39, "guest_Bader_charge_e": -2.26, "change_in_work_function_eV": -0.13}, "at_this_coverage": {"r²SCAN": {"J_m2": 0.14, "percent_of_the_clean_work": 3.6}}}, "with_the_guest_on_the_face_of_the_other_material": {"form": "added, 1.3 Å beyond the outermost plane of the face of TaN", "r²SCAN": {"guest_to_neighbours_A": {"Ta": [2.06, 2.06, 2.06], "N": [2.75]}, "largest_move_of_the_host_A": 0.06, "guest_Bader_charge_e": -1.44, "change_in_work_function_eV": 0.05, "segregation_energy_eV": -2.68}, "change_in_work_of_separation_eV_per_guest": {"r²SCAN": -0.87, "PBEsol": -0.64, "RPBE": -0.87}, "at_this_coverage": {"r²SCAN": {"J_m2": -0.16, "percent_of_the_clean_work": -4.2}}, "agreement": "The methods agree on the sign. In r²SCAN, PBEsol and RPBE it lowers the work of separation of the interface. They span 0.23 eV, or 26% of the largest."}, "notes_on_the_results": {"doubts": ["The clean CoSi2 parts more easily within itself, so this isn't where the joint would break, and its own atoms may also gain by staying on the other face."]}}, "structure": {"about": "The lowest form at the interface, relaxed in r²SCAN, in Å, from the guest outwards. The interface is normal to z.", "cell": [[9.396, 3.255, 0.0], [-7.517, 6.51, 0.0], [-0.164, 0.915, 26.537]], "atoms": "C 0.00 0.00 0.00; Co 0.88 0.40 -1.56; Si -1.11 -0.81 -1.22; Ta -1.13 -0.90 1.38; Ta 0.86 1.34 1.30; Ta 1.69 -1.38 1.22; Si 0.96 2.65 -0.92; N -0.77 0.79 2.76; Ta -1.98 1.85 1.22; Si -1.07 1.42 -2.41; Si 2.81 -0.65 -0.97; Si 0.83 -1.86 -2.38; N 0.15 -1.93 2.76; Co -2.96 0.32 -1.59; N 2.05 0.24 2.71; Co -1.05 -2.97 -1.54; Ta -0.21 -3.54 1.28; Co -1.14 3.45 -1.32; Ta 3.65 0.81 1.19; Si 2.77 1.41 -2.43; Si 0.87 0.34 -3.90; Ta -3.86 -0.25 1.28; Si -3.11 2.45 -0.97; Co 2.67 -2.82 -1.33; N -2.69 -1.37 2.78; N 1.10 2.98 2.69; Ta -0.17 4.03 1.19; Si -2.97 -1.88 -2.39; Si 0.87 -4.16 -0.91; Ta -2.97 -2.97 1.23; Ta -1.10 -0.84 4.20; Ta 0.78 1.34 4.17; N 2.97 -2.45 2.62; N -3.59 1.36 2.69; Ta 1.72 -1.38 4.14; N -1.73 3.51 2.62; Si -2.92 0.35 -3.91; Co 4.72 0.27 -1.33; Co -1.02 1.43 -4.64; Si -1.04 -2.93 -3.89; Ta -2.04 1.88 4.14; Ta 4.55 -1.92 0.99; Co 0.85 -1.84 -4.62; Si -4.96 -0.73 -0.92; N -1.75 -4.10 2.71; Si 0.82 4.65 -2.43; Si -1.05 3.57 -3.83; Ta -0.16 -3.56 4.15; Si 4.60 -1.86 -2.32; Si 2.72 -2.90 -3.82; N 4.84 -0.29 2.64; Ta 3.60 0.79 4.12; Si -1.03 -0.75 -5.40; Ta -4.85 2.46 1.18; Si -4.82 1.45 -2.43; Co 2.78 1.39 -4.68; Ta -3.93 -0.28 4.15; N -0.79 0.80 5.61; Ta -0.17 4.05 4.12; Co -2.92 -1.84 -4.64; N 0.16 -1.93 5.60; N 2.03 0.25 5.60; Si 4.62 0.32 -3.84; Ta 2.66 3.51 4.11; Si 0.86 2.49 -5.43; Si 2.74 -0.77 -5.42; N -5.47 -0.82 2.66; N -2.68 -1.38 5.60; Ta 4.53 -1.92 4.08; N 1.09 2.96 5.59; Si -2.88 2.53 -5.43; Si 6.58 -0.93 -0.95; Co 4.61 -1.84 -4.58; N 2.97 -2.47 5.57; N -3.61 1.34 5.59; Si 0.83 -3.99 -5.43; Ta -6.70 0.28 1.10; N -1.74 3.50 5.57; Ta -4.86 2.42 4.11; Co -4.78 1.48 -4.68; Co -6.68 0.33 -1.84; Si -1.00 1.45 -6.95; Ta -1.10 -0.84 7.06; N -6.42 1.89 2.66; Si 0.88 -1.81 -6.94; N 3.90 2.42 5.58; Ta 0.77 1.33 7.10; Si -4.77 -0.71 -5.44; N 4.84 -0.30 5.56; Ta 1.71 -1.38 7.05; Ta -2.05 1.87 7.05; Ta 6.40 0.24 4.14; Si 2.76 1.45 -6.97; Si -2.88 -1.80 -6.95; Co -1.00 -0.72 -7.70; Si -6.67 0.34 -4.05; Ta -0.17 -3.56 7.03; Ta 3.58 0.79 7.03; Ta -3.93 -0.29 7.03; Ta -0.18 4.03 7.03; Co 0.87 2.53 -7.72; Co 2.76 -0.72 -7.70; Ta 2.65 3.50 7.04; Si 6.46 -0.73 -5.42; Si 4.63 -1.81 -6.92; Si 0.88 0.37 -8.48; Ta 4.52 -1.93 7.01; Si -4.76 1.46 -6.97; N -0.79 0.78 8.54; Co -2.87 2.54 -7.71; N 0.16 -1.95 8.47; N -6.42 1.87 5.58; Co 0.87 -3.97 -7.72; N 2.02 0.25 8.53; Ta -4.87 2.41 7.04; Si -2.87 0.37 -8.46; N -2.66 -1.39 8.44; Si -1.01 -2.88 -8.48; N 1.07 2.95 8.53; Co -4.76 -0.71 -7.72; Si -1.00 3.63 -8.49; N 2.95 -2.47 8.48; N -3.61 1.34 8.49; N -1.77 3.49 8.46; Si 2.76 -2.88 -8.46; Ta 6.40 0.24 7.02; N 7.66 -0.85 5.58; N 3.91 2.43 8.46; Si 4.64 0.38 -8.49; Co 8.32 -1.84 -4.67; N 4.83 -0.29 8.43; Ta -1.11 -0.89 9.94; Si -0.95 -0.71 -9.99; Co 6.50 -0.71 -7.71; Ta 1.66 -1.39 9.97; Ta 0.77 1.32 10.19; Si 0.87 2.55 -10.00; Ta -2.03 1.91 9.97; Si 2.79 -0.67 -9.99; Ta -0.21 -3.63 9.88; Ta 3.62 0.81 9.93; Ta -3.85 -0.30 9.89; Si -2.85 2.57 -10.00; Ta -0.21 4.05 9.93; Si -6.64 0.37 -8.47; Si 0.89 -3.94 -10.00; N -6.43 1.85 8.48; Co 0.91 0.39 -10.79; Ta 2.67 3.45 9.97; Ta 4.48 -1.87 9.88; Si 8.39 -1.80 -6.97; Si -4.73 -0.70 -10.00; Co -2.82 0.38 -10.76; Co -0.98 -2.87 -10.80; Ta -4.87 2.41 10.03; N 7.64 -0.86 8.43; Co -0.98 3.66 -10.80; Co 2.79 -2.82 -10.77; Si -0.96 1.49 -11.56; Si 0.90 -1.77 -11.56; Co 4.67 0.40 -10.80; Ta 6.40 0.24 9.94; Si 6.54 -0.69 -10.01; Si 2.79 1.48 -11.56; Si -2.84 -1.77 -11.57; Si -1.15 0.38 12.10; Si 2.55 0.16 12.09; Si -4.74 1.48 -11.35; Si 0.92 -3.05 12.07; Si 4.66 -1.76 -11.57; Co 0.67 -0.83 12.56; Si 0.89 3.47 12.09; Si -0.98 -5.03 -11.57; Co -6.65 0.38 -10.77; Co -1.07 2.49 12.56; Co -2.99 -0.84 12.51; Si -3.11 3.38 12.06; Si -4.92 0.41 12.07; Co 2.68 2.34 12.56; Si 0.93 0.42 -13.04; Co -1.13 -4.10 12.49; Co 4.52 -0.83 12.49; Si -2.81 0.42 -13.01; Si -0.91 -2.84 -13.04; Si -0.98 3.64 -13.04; Si 2.79 -2.81 -13.01; Si 4.67 0.46 -13.04; Si 6.40 0.25 12.40; Co -4.88 2.42 12.99; Si -6.61 0.40 -13.01"}, "notes_on_the_results": {"doubts": ["In a form that counts in the perfect crystal, the pushed Co atom lies 4.7 Å from the guest. So they're nearly two separate defects, which in our tests of CoSi2 gained nothing by parting further."]}, "run_times": ["relaxations with the learned potential PET-MAD, which propose the guest's sites, 4 runs (96 to 189 atoms): 152 to 630 s each on 16 vCPUs (AMD EPYC, Intel Xeon).", "r²SCAN relaxation, 15 runs (96 to 190 atoms): 70 to 1,518 s each on 8 vCPUs (AMD EPYC, Intel Xeon).", "r²SCAN single point, with a search for lower electronic states, in the DFT code, 3 runs (96 to 97 atoms): 339 to 477 s each on 8 vCPUs (AMD EPYC).", "PBEsol stresses of the perfect crystal, for its lattice, in the DFT code (3 atoms): 6 s on 16 vCPUs (AMD EPYC).", "PBEsol single point, with a search for lower electronic states, in the DFT code, 2 runs (96 to 97 atoms): 169 to 275 s each on 8 vCPUs (AMD EPYC).", "RPBE stresses of the perfect crystal, for its lattice, in the DFT code (3 atoms): 6 s on 16 vCPUs (AMD EPYC).", "RPBE single point, with a search for lower electronic states, in the DFT code, 2 runs (96 to 97 atoms): 225 to 236 s each on 8 vCPUs (AMD EPYC).", "r²SCAN single point, with a search for lower electronic states, in the DFT code, 3 runs (189 to 190 atoms): 69 to 684 s each on one H200.", "r²SCAN single point, with a search for lower electronic states, in the DFT code, 5 runs (190 atoms): 1,671 to 2,683 s each on 16 vCPUs (AMD EPYC, Intel Xeon).", "PBEsol single point, with a search for lower electronic states, in the DFT code, 4 runs (189 to 190 atoms): 39 to 43 s each on one H200.", "RPBE single point, with a search for lower electronic states, in the DFT code, 4 runs (189 to 190 atoms): 30 to 58 s each on one H200.", "r²SCAN relaxation, 10 runs (189 to 190 atoms): 17 to 44 s each on one H200.", "r²SCAN relaxation, 8 runs (189 to 190 atoms): 19 to 34 s each on one H100.", "r²SCAN single point, with a search for lower electronic states, in the DFT code (190 atoms): 648 s on one H100.", "PBEsol single point, with a search for lower electronic states, in the DFT code (190 atoms): 47 s on one H100.", "RPBE single point, with a search for lower electronic states, in the DFT code (190 atoms): 48 s on one H100."]}